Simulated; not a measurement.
{"formula": "CsCl", "space_group": "Fm-3m", "property": "refractive index and optical absorption", "method": {"name": "r²SCAN+rVV10 by independent particles, moved to HSE06's gap, without excitons, local fields, phonons or spin–orbit coupling", "program": "dft", "known_error": "In our tests on 54 crystals with direct gaps over 1.2 eV, it missed the refractive index measured below the gap by 3% on average, while Abbe numbers were about a quarter too high, and absorption near the edge was often only half the measured."}, "notes": ["The onsets rest on HSE06's gap, which is too narrow in such halides, and leave out excitons, which lower a real edge and so take back part of that error. In our tests on five, that gap lay from 1.5 eV under the measured edge of absorption to 0.3 above it.", "The remaining notes are on the crystal's structure and ground state.", "A real form can lie above another if it is made at high pressure or temperature. DFT can also misrank two forms, as r²SCAN puts rutile above anatase, and hcp Co above bcc.", "The gap of a halide in r²SCAN+rVV10 is typically 25 to 35% too narrow, by our tests."], "caution": "Some of these results are doubtful; see the notes after them.", "values": {"refractive_index_at_long_wavelengths": 1.58, "electronic_permittivity": 2.48, "refractive_index_at_589_nm": 1.59, "abbe_number": 49, "onset_of_direct_absorption_at_1_per_μm_eV": 6.33, "onset_above_band_gap_eV": 0.08, "onset_of_direct_absorption_at_10_per_μm_eV": 6.72, "direct_absorption_at_589_nm_per_μm": 0, "efficiency_of_an_ideal_solar_cell_0.5_μm_thick_by_direct_absorption_percent": 0.0}, "measured": ["Measured on CsCl (Pm-3m): electronic permittivity 2.6 (square of refractive index).", "Measured on CsCl (Pm-3m): electronic permittivity 2.6.", "Measured: refractive index 1.534 (B1, at 589 nm, high-temperature form).", "Measured: refractive index 1.534 (rock-salt, at 589 nm, high-temperature phase)."], "structure": {"cell": {"a": 6.923}, "sites": [["Cs", "4a", 0, 0, 0], ["Cl", "4b", 0.5, 0.5, 0.5]], "relaxed_in": "r²SCAN+rVV10", "starting_structure": "a calculated one from the Materials Project"}, "ground_state": {"method": "r²SCAN+rVV10", "program": "dft", "energy_above_hull_meV_per_atom": 39, "magnetic_order": "none"}, "notes_on_the_results": {"notes": ["Every transition is moved up by 0.83 eV, which makes the least direct gap 6.32 eV, as in HSE06. The band gap in HSE06 is 6.25 eV, and without phonons nothing is absorbed between the two.", "The transition across r²SCAN+rVV10's least direct gap, at Γ, is allowed: its Kane energy 2|p|²/m is 5.82 eV, as a mean over polarisations. That is summed over the 3 transitions within about 0.03 eV of the lowest.", "Up to 13 eV, the mean ε₂, smoothed by 0.1 eV, has peaks of 2.3 at 8.5 eV, 3.9 at 10.0 eV, 2.8 at 11.1 eV and 2.7 at 11.6 eV.", "Spin–orbit coupling, which is left out, narrows the band gap by 0.06 eV, and may move the onsets by as much.", "The remaining notes are on the crystal's structure and ground state.", "The crystal lies 39 meV per atom above another structure of this formula, a measured one (COD 9008789) in space group Pm-3m."]}, "run_times": {"this_property": ["HSE06 single point (2 atoms, 4×4×4 k-mesh): 4 s on 16 vCPUs (AMD EPYC).", "r²SCAN+rVV10 single point with independent-particle optics, 2 runs (2 atoms, 6×6×6 k-mesh): 5 s (1 k-point for the optics, 9 empty bands) and 9 s (15 empty bands, k·p interpolation between the k-points) on 4 vCPUs (AMD EPYC).", "Together these used 2.0 vCPU-minutes."]}}